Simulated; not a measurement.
{"formula": "C19H21NO3", "space_group": "P1", "property": "Bader charges", "method": {"name": "r²SCAN+rVV10, with Bader's analysis of the density", "program": "our DFT code", "known_error": "In our tests on over 100 crystals, our DFT code's and VASP's mean charges of an element differed by 0.01 e in the median, and by about 0.3 e at most, in perchlorates, where our DFT code's match a calculation with all the electrons."}, "notes": ["Sites are numbered by element in the order of the structure's list, and are given only where an element's atoms differ by 0.05 e or more.", "A Bader charge is not an oxidation state: in a salt it's usually smaller, and in an alloy it also counts how the atoms share the space.", "Our own script averages the atoms' charges, and gives any maximum of the density on a bond between two like atoms of a non-metal or metalloid to those atoms.", "The remaining notes are on the crystal's structure and ground state.", "In a crystal of molecules, the gap in r²SCAN+rVV10 was typically 35 to 45% narrower than by G₀W₀ in our tests."], "structure": {"cell": {"a": 6.753, "b": 7.622, "c": 8.042, "alpha": 112.77, "beta": 92.1, "gamma": 97.28}, "sites": [["C", "1a", 0, 0, 0], ["C", "1a", 0.0043, 0.0628, 0.203], ["C", "1a", 0.0113, 0.5831, 0.0585], ["C", "1a", 0.0309, 0.1809, 0.58], ["C", "1a", 0.0593, 0.7969, 0.8962], ["C", "1a", 0.0816, 0.7714, 0.7008], ["C", "1a", 0.1674, 0.1932, 0.3119], ["C", "1a", 0.1802, 0.2536, 0.4991], ["C", "1a", 0.2583, 0.7826, 0.9838], ["C", "1a", 0.3678, 0.6179, 0.1723], ["C", "1a", 0.3975, 0.7097, 0.3593], ["C", "1a", 0.4699, 0.4641, 0.0795], ["C", "1a", 0.524, 0.219, 0.8032], ["C", "1a", 0.5292, 0.6511, 0.4577], ["C", "1a", 0.6029, 0.4058, 0.1776], ["C", "1a", 0.6313, 0.4998, 0.3656], ["C", "1a", 0.8507, -0.0034, 0.2859], ["C", "1a", 0.8659, 0.0536, 0.4729], ["C", "1a", 0.9122, 0.6335, 0.9117], ["H", "1a", 0.0001, 0.4277, 0.0212], ["H", "1a", 0.0431, 0.223, 0.7256], ["H", "1a", 0.1114, 0.1018, 0.9739], ["H", "1a", 0.1242, 0.6315, 0.6219], ["H", "1a", 0.1969, 0.8834, 0.6967], ["H", "1a", 0.2858, 0.248, 0.2493], ["H", "1a", 0.3061, 0.3581, 0.5815], ["H", "1a", 0.3138, 0.8263, 0.4258], ["H", "1a", 0.4735, 0.1728, 0.6608], ["H", "1a", 0.4825, 0.1029, 0.8489], ["H", "1a", 0.5504, 0.7224, 0.6044], ["H", "1a", 0.6864, 0.2598, 0.8237], ["H", "1a", 0.6814, 0.2859, 0.1093], ["H", "1a", 0.7028, 0.9466, 0.9572], ["H", "1a", 0.734, 0.4509, 0.4394], ["H", "1a", 0.7176, 0.9008, 0.2063], ["H", "1a", 0.749, -0.0033, 0.5352], ["H", "1a", 0.763, 0.671, 0.9415], ["H", "1a", 0.8942, 0.5096, 0.7822], ["H", "1a", 0.9505, 0.6448, 0.1893], ["H", "1a", 0.9409, 0.7833, 0.638], ["O", "1a", 0.4264, 0.3802, 0.8977], ["O", "1a", 0.4246, 0.8646, 0.975], ["O", "1a", 0.8144, 0.0128, 0.9205], ["N", "1a", 0.2215, 0.6664, 0.0734]], "relaxed_in": "r²SCAN+rVV10", "starting_structure": "a measured one from the Crystallography Open Database"}, "values": {"mean_charges_e": {"C": 0.18, "H": 0.07, "O": -1.2, "N": -1.32}, "charges_of_unlike_sites_e": {"C1": 0.56, "C2": -0.04, "C3": 0.35, "C4": -0.05, "C5": 0.04, "C6": -0.02, "C7": -0.05, "C8": -0.05, "C9": 1.51, "C10": 0.39, "C11": -0.02, "C12": 0.53, "C13": 0.43, "C14": -0.03, "C15": -0.04, "C16": -0.03, "C17": -0.06, "C18": -0.04, "C19": -0.01, "H1": 0.03, "H2": 0.05, "H3": 0.02, "H4": 0.02, "H5": 0.01, "H6": 0.07, "H7": 0.06, "H8": 0.07, "H9": 0.05, "H10": 0.07, "H11": 0.06, "H12": 0.05, "H13": 0.1, "H14": 0.61, "H15": 0.06, "H16": 0.07, "H17": 0.06, "H18": 0.03, "H19": 0.02, "H20": 0.04, "H21": 0.04, "O1": -1.16, "O2": -1.27, "O3": -1.17}, "mean_basin_volumes_Å3": {"C": 9.6, "H": 6.1, "O": 15.9, "N": 10.8}}, "ground_state": {"method": "r²SCAN+rVV10", "program": "our DFT code", "energy_above_hull_meV_per_atom": 167, "magnetic_order": "none"}, "notes_on_the_results": {"notes": ["The basins leave out 2% of the cell, where the density is under 0.001 electrons per bohr³."]}, "run_times": {"this_property": ["Our DFT code, r²SCAN+rVV10 single point with Bader charges (44 atoms, 120 k-points): 31 s on 16 vCPUs (AMD EPYC)."]}}